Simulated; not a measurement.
{"formula": "InSb", "space_group": "F-43m", "property": "the elastic constants, and the bulk, shear and Young's moduli", "method": {"name": "small strains, starting from the crystal as relaxed in optB88-vdW", "program": "VASP 6.6.1", "run_in": "optB88-vdW", "as_run": ["VASP strained the relaxed crystal, in optB88-vdW."], "in_general": "The cell is strained slightly along each independent direction, its atoms are relaxed, and the elastic constants are read from the stresses, in the ground state's own method and magnetic order. The moduli are Hill's means for a dense polycrystal at 0 K. They say how a perfect crystal gives at first, and nothing of when it yields or breaks. Our DFT code, VASP or ABINIT gives the forces and stresses, and our own scripts fit the constants to them. Outside our DFT code they also relax the atoms, and they correct VASP's stress for its cutoff."}, "notes": ["VASP strained the relaxed crystal, in optB88-vdW."], "values": {"bulk_modulus_in_GPa": 38, "shear_modulus_in_GPa": 19, "Young's_modulus_in_GPa": 49}, "structure": {"cell": {"a": 6.612}, "sites": [["In", "4a", 0, 0, 0], ["Sb", "4c", 0.25, 0.25, 0.25]], "relaxed_in": "optB88-vdW", "starting_structure": "a measured one from the Crystallography Open Database"}, "notes_on_the_results": {"notes": ["Elastic constants in GPa (atoms relaxed under strains of about 2%): C₁₁ = 54.4, C₁₂ = 29.6, C₄₄ = 25.0.", "A polycrystal, by Hill's mean: bulk modulus 37.9 GPa, shear modulus 18.9 GPa, Young's modulus 48.5 GPa, Poisson's ratio 0.29."]}, "run_times": {"this_calculation": ["The learned potential PET-OMat, finite-difference Hessian to precondition DFT's relaxation, 2 runs (2 atoms): 11 to 12 s each on 4 vCPUs (AMD EPYC).", "VASP, optB88-vdW relaxation in a fixed cell for the elastic constants, 2 runs (2 atoms, 18×18×18 k-mesh, 3 steps): 4.0 to 4.8 min each on 16 vCPUs (AMD EPYC).", "Together these used 2.4 vCPU-hours."]}}